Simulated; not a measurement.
{"formula": "AgTi(SO4)2", "space_group": "C2/m", "property": "a calculation that gave no result", "of": {"calculation": "magnetocrystalline anisotropy", "settings": {"functional": "r2SCAN", "self-consistent": false}}, "method": {"name": "magnetocrystalline anisotropy, for the crystal as relaxed in r²SCAN+U (U = 1.4 eV on Ti)", "program": "dft"}, "notes": ["The remaining notes are on the crystal's structure and ground state.", "r²SCAN+U can choose the wrong magnetic order, or give one to a crystal that really has none.", "A U can give moments to a compound with one d electron that really has none, as it does the metal SrVO₃, and VO₂, whose ions really pair."], "structure": {"cell": {"a": 8.233, "b": 5.297, "c": 7.236, "beta": 90.23}, "sites": [["Ag", "2a", 0, 0, 0], ["Ti", "2c", 0, 0, 0.5], ["S", "4i", 0.3528, 0, 0.2815], ["O", "4i", 0.2378, 0, 0.4388], ["O", "4i", 0.2749, 0, 0.1025], ["O", "8j", 0.0413, 0.2718, 0.6989]], "relaxed_in": "r²SCAN+U (U = 1.4 eV on Ti)", "starting_structure": "a calculated one from the Alexandria database"}, "ground_state": {"method": "r²SCAN+U", "program": "dft", "energy_above_hull_meV_per_atom": 16, "magnetic_order": "antiferromagnetic"}, "notes_on_the_results": {"notes": ["The anisotropy is not settled, since second variation couldn't be solved, and self-consistent runs alone aren't made for an order of so low a symmetry. The finest k-mesh has 54 points, with a smearing of 0.05 eV."]}, "run_times": {"this_calculation": ["r²SCAN single point with force-theorem magnetic anisotropy, stopped by an error (24 atoms, 32 k-points, spin-polarised): 47 s on 16 vCPUs (AMD EPYC).", "r²SCAN single point, 2 runs (24 atoms, spin-polarised): 25 s (32 k-points) and 39 s (54 k-points) on 16 vCPUs (AMD EPYC).", "pymatgen, Ewald sums of magnetic dipoles: 1 s on 4 vCPUs (AMD EPYC).", "Together these used 30 vCPU-minutes."]}}